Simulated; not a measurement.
{"formula": "LaPS4", "space_group": "P2_1/m", "property": "refractive index and optical absorption", "method": {"name": "r²SCAN+rVV10 by independent particles, moved to HSE06's gap, without excitons, local fields, phonons or spin–orbit coupling", "program": "dft", "known_error": "In our tests on 54 crystals with direct gaps over 1.2 eV, it missed the refractive index measured below the gap by 3% on average, while Abbe numbers were about a quarter too high, and absorption near the edge was often only half the measured."}, "notes": ["Local fields, which are strong in a molecule or a molecular ion, would lower the index most along its bonds, and can halve the birefringence. r²SCAN+rVV10 misplaces the f levels of La, so the transitions from or to them are unreliable.", "The onsets share the error of HSE06's gap. In our tests on 150 semiconductors to which it gave 1 to 4 eV, HSE06 missed the measured gap by 0.3 eV on average, and was up to about 1 eV too narrow in ionic ones.", "Coordinates of k are in the reciprocal axes of the conventional cell.", "The remaining notes are on the crystal's structure and ground state.", "The gap in r²SCAN+rVV10 is typically 20 to 30% too narrow, by our tests."], "caution": "The crystal's structure or ground state is in some doubt; see the notes after the results.", "values": {"refractive_index_at_long_wavelengths": 2.38, "electronic_permittivity": 5.67, "refractive_index_at_589_nm": 2.51, "refractive_index_at_589_nm_by_polarisation": {"at 36° from c": 2.42, "along b": 2.46, "at 46° from a": 2.65}, "birefringence_at_long_wavelengths": 0.196, "birefringence_at_589_nm": 0.231, "abbe_number": null, "onset_of_direct_absorption_at_1_per_μm_eV": 3.11, "onset_above_band_gap_eV": 0.69, "onset_of_direct_absorption_at_10_per_μm_eV": 3.81, "direct_absorption_at_589_nm_per_μm": 0, "efficiency_of_an_ideal_solar_cell_0.5_μm_thick_by_direct_absorption_percent": 5.1}, "structure": {"cell": {"a": 5.755, "b": 8.884, "c": 5.893, "beta": 100.14}, "sites": [["La", "2e", 0.1273, 0.25, 0.1904], ["P", "2e", 0.6116, 0.25, 0.6927], ["S", "2e", 0.2583, 0.25, 0.6953], ["S", "2e", 0.6497, 0.25, 0.3577], ["S", "4f", 0.2252, 0.5731, 0.1209]], "relaxed_in": "r²SCAN+rVV10", "starting_structure": "a calculated one from the Alexandria database"}, "ground_state": {"method": "r²SCAN+rVV10", "program": "dft", "energy_above_hull_meV_per_atom": 76, "magnetic_order": "none"}, "notes_on_the_results": {"notes": ["Every transition is moved up by 0.69 eV, which makes the least direct gap 2.43 eV, as in HSE06. That is also its band gap, to within 0.02 eV.", "The transition across r²SCAN+rVV10's least direct gap, at the zone-boundary point k = (0.5, 0, −0.5), is weak: its Kane energy 2|p|²/m is 0.04 eV, as a mean over polarisations. The first transition at that point whose mean Kane energy is 1 eV or more lies 2.17 eV higher.", "Direct absorption that is under 1 per μm, but can still matter in a thick piece, begins at the least direct gap of 2.43 eV.", "Some polarisation reaches 1 per μm at 2.95 eV, and at 3.66 eV all of them do, a spread of 0.72 eV. The first polarisation lies along b and the last at 21° from c, 90° apart.", "Up to 9 eV, the mean ε₂, smoothed by 0.1 eV, has a peak of 8.1 at 5.5 eV.", "The mean index rises by 0.1151 from 656 to 486 nm, for an Abbe number of 13.1, which doesn't count, since the crystal absorbs at or near those wavelengths.", "Sunlight (AM1.5G) offers 7.3 mA/cm² above the band gap of 2.42 eV, of which a film 500 nm thick on a mirror, with no reflection at its front, absorbs 2.6. With only the radiative loss of a perfect absorber with that gap, a film's efficiency would be 5.1%.", "The remaining notes are on the crystal's structure and ground state.", "The crystal lies 76 meV per atom above another structure of this formula, one from the Materials Project in space group I4_1/acd."]}, "run_times": {"this_property": ["HSE06 single point with band energies (12 atoms, 45 k-points, bands at 6 k-points): 12 s on 16 vCPUs (AMD EPYC).", "r²SCAN+rVV10 single point with independent-particle optics (12 atoms, 60 k-points, 119 bands, k·p interpolation between the k-points): 40 s on 4 vCPUs (AMD EPYC).", "r²SCAN+rVV10 single point with independent-particle optics (12 atoms, 60 k-points, 1 k-point for the optics, 46 empty bands): 24 s on 4 vCPUs (AMD EPYC).", "Together these used 7.5 vCPU-minutes."]}}